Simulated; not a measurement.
{"formula": "C12H14Cl2I4N2Pb", "space_group": "P2_1/c", "property": "refractive index and optical absorption", "method": {"name": "r²SCAN+rVV10 by independent particles, moved to HSE06's gap, without excitons, local fields, phonons or spin–orbit coupling", "program": "dft", "known_error": "In our tests on 54 crystals with direct gaps over 1.2 eV, it missed the refractive index measured below the gap by 3% on average, while Abbe numbers were about a quarter too high, and absorption near the edge was often only half the measured."}, "notes": ["Local fields would lower the index and the absorption most for light polarised perpendicular to its layers. In our tests on four layered semiconductors, that index less the one within the layers was 0.2 to 0.6 too high, so a large birefringence may be half the real one, and a small one many times too small or of the wrong sign. If p, d or f levels of Pb and I form a band edge, spin–orbit coupling mixes them, which can shrink the spread between polarisations.", "The onsets share the error of HSE06's gap. In our tests on ten halides of Tl or Pb, HSE06 without spin–orbit coupling missed the measured gap by 0.3 eV on average, either way.", "In our tests on five halides of Tl or Pb, HSE06's gap with the coupling was 0.4 to 1.0 eV narrower than the measured one.", "The remaining notes are on the crystal's structure and ground state.", "Without spin–orbit coupling, the gap in r²SCAN+rVV10 of a halide of Tl or Pb is typically about 10% too narrow.", "With spin–orbit coupling a gap in r²SCAN+rVV10 is usually too narrow, so it needn't be nearer the real one than the gap without."], "caution": "Some of these results are doubtful; see the notes after them.", "values": {"refractive_index_at_long_wavelengths": 1.99, "electronic_permittivity": 3.98, "refractive_index_at_589_nm": 2.1, "refractive_index_at_589_nm_by_polarisation": {"along b": 1.99, "at 36° from a": 2.13, "at 46° from c": 2.19}, "birefringence_at_long_wavelengths": 0.187, "birefringence_at_589_nm": 0.197, "abbe_number": 11, "onset_of_direct_absorption_at_1_per_μm_eV": 2.86, "onset_above_band_gap_eV": 0.0, "onset_of_direct_absorption_at_10_per_μm_eV": 3.63, "direct_absorption_at_589_nm_per_μm": 0, "efficiency_of_an_ideal_solar_cell_0.5_μm_thick_by_direct_absorption_percent": 5.8}, "structure": {"cell": {"a": 15.25, "b": 8.019, "c": 9.043, "beta": 99.7}, "sites": [["N", "4e", 0.1854, -0.0057, 0.4649], ["H", "4e", 0.1355, 0.0622, 0.5013], ["H", "4e", 0.1729, 0.6309, 0.9834], ["H", "4e", 0.1816, 0.0087, 0.3504], ["H", "4e", 0.2404, 0.5438, 0.2577], ["H", "4e", 0.3213, 0.1267, 0.3507], ["H", "4e", 0.3918, 0.0089, 0.8968], ["H", "4e", 0.4732, 0.1824, 0.4913], ["Pb", "2a", 0, 0, 0], ["C", "4e", 0.2735, 0.0378, 0.5469], ["C", "4e", 0.2913, 0.0059, 0.6996], ["C", "4e", 0.3369, 0.1027, 0.4702], ["C", "4e", 0.3761, 0.0358, 0.7779], ["C", "4e", 0.4218, 0.1335, 0.5484], ["C", "4e", 0.4406, 0.0973, 0.7006], ["I", "4e", 0.0401, 0.1692, 0.6961], ["I", "4e", 0.208, 0.5731, 0.5798], ["Cl", "4e", 0.4512, 0.6236, 0.7052]], "relaxed_in": "r²SCAN+rVV10", "starting_structure": "a measured one from the Crystallography Open Database"}, "ground_state": {"method": "r²SCAN+rVV10", "program": "dft", "energy_above_hull_meV_per_atom": 164, "magnetic_order": "none"}, "notes_on_the_results": {"notes": ["Every transition is moved up by 0.31 eV, which makes the least direct gap 2.85 eV, as in HSE06. That is also its band gap.", "The transition across r²SCAN+rVV10's least direct gap, at Γ, is allowed: its Kane energy 2|p|²/m is 1.77 eV, as a mean over polarisations.", "Some polarisation reaches 1 per μm at 2.85 eV, and at 3.58 eV all of them do, a spread of 0.73 eV. The first polarisation lies along b and the last perpendicular to the bc plane, 90° apart.", "Up to 10 eV, the mean ε₂, smoothed by 0.1 eV, has peaks of 6.1 at 5.0 eV and 3.3 at 7.7 eV.", "Sunlight (AM1.5G) offers 2.7 mA/cm² above the band gap of 2.85 eV, of which a film 500 nm thick on a mirror, with no reflection at its front, absorbs 2.5. With only the radiative loss of a perfect absorber with that gap, a film's efficiency would be 5.8%.", "Spin–orbit coupling, which is left out, narrows the least direct gap by 0.75 eV, and may move the onsets by as much. The absorption at 589 nm could then be much stronger. The Abbe number would be lower, with the edge so near to blue light. A solar cell's efficiency could be far from this one.", "The remaining notes are on the crystal's structure and ground state.", "The ground state's band edges weren't searched for again with spin–orbit coupling, so its gap with that may be too wide."]}, "run_times": {"this_property": ["HSE06 single point with band energies (70 atoms, 9 k-points, bands at 7 k-points): 40 s on 32 vCPUs (AMD EPYC).", "r²SCAN+rVV10 single point with independent-particle optics (70 atoms, 18 k-points, 392 bands, k·p interpolation between the k-points): 79 s on 16 vCPUs (AMD EPYC).", "r²SCAN+rVV10 single point with independent-particle optics (70 atoms, 18 k-points, 1 k-point for the optics, 113 empty bands): 53 s on 16 vCPUs (AMD EPYC).", "Together these used 57 vCPU-minutes."]}}